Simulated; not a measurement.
{"material": "amorphous SiO₂/largely crystalline HfO₂ with an oxide layer of 75% Ga and 25% Eu", "family": "dipole layers between amorphous silica and largely crystalline hafnia", "design": {"dopant": "Eu", "codopant": "Ga", "share": 75}, "added_cations_1e14_per_cm2": {"Eu": 1.81, "Ga": 5.44}, "method": "Learned potentials made this structure. NEP89 quenched the two films, and PET-MAD relaxed them, and then, with every mass set to 25 u, melted the middle of the stack at 5000 K, held it at 3200 K for 4.5 ps, cooled it to 1400 K in 9 ps and then to 100 K, and relaxed it. r²SCAN in VASP at 420 eV (PAW, Γ point, dipole correction) then relaxed it for up to 12 steps, towards 0.12 eV/Å. Atoms tagged 0 stayed where the potentials put them, and those tagged 2 moved as one body. A threshold shift is the vacuum step of a blank, which is the same stack with a layer of HfO₂, less this stack's. The learned potential is poor for open 4f shells, so it melted Y in place of Eu, and only the DFT relaxation tells the two apart. There Eu is trivalent, with its 4f electrons held in the core, so their levels are left out of the gap. Our DFT code has no PAW file of Eu, Gd or Yb with 4f in the core, so VASP calculated these cells. The undoped ones are our DFT code's.", "check_against_measurements": "This method missed its check: for six elements, differences between mean shifts were 0.32 V off, where 0.25 was allowed and predicting no change gives 0.44. That supports a large change's direction, and not its size. The other quantities are unchecked. No measured shift was compared for Eu. No measured shift was compared for Ga.", "limits": "There is no silicon channel, gate metal or fixed charge, and the layer was put at the interface by hand. The potentials have no explicit long-range electrostatics. PET-MAD's energies favour large dipoles more than r²SCAN's do, so it probably exaggerates differences between layers. The slab's free faces can set its gap. The melt's height is fixed by an assumed volume for each oxide, which the added thickness mostly repeats.", "note": "This is one small glass. Its step scatters from glass to glass by 0.6 to 1.2 V, depending on the layer, so only the mean of many is a prediction. A state's shares are of its weight inside VASP's PAW spheres, and another division would give other shares.", "zero_of_the_shifts": "The blank only adds HfO₂ to HfO₂, which should shift nothing, yet its vacuum step lies 0.26 ± 0.05 V from that of the stack with no layer, for an unknown cause. So the zero of these shifts is unsure by about that much, and those from the blank were mostly more negative than the measured ones. This layer's mean shift is negative from the blank and positive from the stack with no layer, so the calculation doesn't show which way it moves a threshold.", "threshold_shift_of_all_cells_V": {"mean": -0.096, "standard_error": 0.076, "cells": 128, "mean_from_the_stack_with_no_layer": 0.169}, "r2SCAN": {"vacuum_step_hafnia_less_silica_eV": -1.923, "slab_gap_eV": 3.628, "highest_filled_state_shares": {"O": 0.92, "Si": 0.01, "Hf": 0.0, "Ga": 0.0, "Eu": 0.06}, "lowest_empty_state_shares": {"O": 0.14, "Si": 0.0, "Hf": 0.86, "Ga": 0.0, "Eu": 0.0}, "threshold_shift_V": 0.101, "largest_force_left_eV_per_angstrom": 0.14, "dopants": {"Eu": {"effective_coordination_number": 4.85, "oxygen_bond_angstrom": 2.299, "share_of_its_oxygens_on_Si": 0.5, "share_of_its_oxygens_on_Hf": 0.58}, "Ga": {"effective_coordination_number": 4.2, "oxygen_bond_angstrom": 1.896, "share_of_its_oxygens_on_Si": 0.17, "share_of_its_oxygens_on_Hf": 0.83}}, "Si_O_Si_bridges": 40, "oxygens_on_one_Si": 16, "O_O_bonds": 0}, "structure_from_the_learned_potentials": {"cell_angstrom": [10.5, 10.5, 29.0], "elements": "O O Si O O O O O O Si Si Si Si O O Si O Si O O O Si Si O O Si O O Si O O O O Si O Si Si O O Si O O O O O O O O Si O O O Si O O O O Si Si Si Si O Si Si O O O O O Si O O Hf O O Hf O Hf Hf O O O Hf Hf O O Hf O Hf O Hf O O O Hf O Hf O O O O O Hf O O O O O O O O O O O O O O O O Hf O O Hf Hf O O O Hf O O Hf Hf O O O Hf O O Hf Hf O Hf Hf Hf O Ga O O Eu O Ga Ga O O Ga O O Ga O Ga O Eu O O", "tags": "11001001010010001110111011101010100111100110100101100101011000010011101021212121212121112222221211111221222211121111211111121122221122221221212211111111111111111111", "positions_angstrom": [[2.712, 0.534, 12.001], [4.678, 8.463, 10.046], [0.344, 5.976, 6.308], [9.718, 9.804, 5.496], [2.909, 2.836, 12.524], [4.152, 6.838, 7.995], [7.251, 0.693, 5.38], [8.85, 4.156, 11.623], [0.529, 8.757, 7.615], [5.994, 9.238, 10.936], [0.458, 9.596, 8.987], [3.5, 6.407, 6.568], [5.582, 5.15, 12.045], [6.832, 5.11, 6.858], [0.654, 3.058, 8.039], [5.507, 4.121, 6.726], [6.579, 10.358, 9.866], [9.042, 8.437, 11.103], [7.454, 5.342, 9.148], [6.113, 8.684, 8.0], [2.26, 2.237, 9.985], [6.145, 4.32, 9.389], [8.562, 5.686, 12.024], [4.323, 5.068, 6.111], [9.914, 9.071, 12.321], [10.064, 1.849, 14.864], [5.869, 3.601, 12.487], [5.189, 3.599, 8.234], [0.748, 2.072, 9.369], [5.562, 2.706, 5.854], [6.971, 5.971, 12.206], [8.28, 10.356, 7.584], [5.054, 9.485, 12.182], [6.818, 10.139, 8.267], [4.544, 0.043, 5.464], [3.211, 1.876, 11.251], [5.226, 1.125, 15.599], [4.275, 5.732, 12.787], [9.541, 9.151, 9.731], [5.759, 1.071, 6.018], [3.595, 9.379, 7.615], [1.241, 5.086, 12.743], [6.829, 3.039, 10.058], [9.48, 6.137, 7.237], [4.811, 1.765, 10.983], [8.721, 3.647, 7.588], [3.735, 7.748, 5.606], [1.66, 9.153, 10.008], [0.486, 8.895, 5.981], [9.694, 2.343, 13.35], [9.255, 6.796, 11.067], [1.92, 6.02, 6.785], [4.563, 8.34, 8.419], [8.287, 8.498, 14.397], [1.916, 9.595, 5.536], [5.207, 5.104, 10.447], [0.292, 7.362, 5.411], [0.356, 5.83, 13.858], [6.256, 2.407, 11.429], [8.717, 0.44, 6.112], [3.476, 9.358, 5.986], [0.119, 4.393, 5.829], [10.071, 3.192, 6.823], [9.104, 2.565, 11.846], [9.642, 1.796, 6.111], [0.574, 0.648, 8.611], [9.509, 2.476, 16.266], [3.163, 5.917, 16.621], [4.799, 1.346, 14.062], [8.234, 5.179, 7.725], [7.414, 8.523, 11.284], [5.866, 0.78, 7.614], [6.626, 5.94, 22.093], [8.286, 0.505, 17.823], [4.877, 7.054, 21.802], [8.346, 4.648, 19.523], [6.625, 4.567, 23.565], [5.124, 9.692, 19.512], [1.378, 3.276, 23.193], [0.387, 5.071, 15.278], [3.128, 4.567, 23.564], [2.998, 2.991, 19.844], [8.377, 8.527, 23.189], [1.873, 4.392, 16.316], [1.38, 9.782, 21.606], [3.088, 0.11, 19.837], [8.006, 9.585, 16.114], [10.065, 0.529, 19.915], [3.126, 5.94, 22.09], [3.126, 9.817, 23.565], [10.127, 0.694, 22.089], [10.127, 4.57, 23.566], [3.127, 2.126, 23.619], [6.627, 7.376, 23.618], [1.31, 4.274, 19.504], [1.378, 4.531, 21.609], [10.486, 9.016, 14.214], [9.878, 3.23, 19.26], [6.799, 3.269, 19.016], [5.448, 5.642, 17.888], [3.62, 1.068, 16.156], [8.375, 4.532, 21.61], [8.377, 3.276, 23.192], [8.419, 6.096, 18.121], [10.127, 2.128, 23.617], [3.126, 7.376, 23.615], [4.877, 1.805, 21.802], [10.127, 7.379, 23.617], [4.096, 3.434, 17.713], [9.564, 0.268, 15.026], [4.467, 8.113, 18.567], [8.375, 9.781, 21.605], [1.437, 2.949, 17.757], [9.925, 8.364, 16.441], [7.101, 7.848, 16.611], [6.913, 8.598, 19.24], [8.376, 7.056, 21.801], [3.134, 5.639, 19.727], [6.603, 5.676, 20.042], [3.122, 1.656, 18.233], [1.655, 7.958, 18.534], [6.803, 0.49, 20.002], [2.759, 1.201, 14.103], [6.626, 0.691, 22.092], [9.24, 5.924, 13.508], [9.81, 8.613, 19.316], [10.126, 9.82, 23.558], [1.378, 8.526, 23.189], [4.876, 9.778, 21.608], [1.378, 1.808, 21.802], [10.229, 7.141, 18.0], [1.17, 9.663, 19.488], [4.878, 4.529, 21.607], [6.628, 2.126, 23.618], [6.628, 9.817, 23.564], [4.877, 8.524, 23.191], [10.17, 5.679, 20.031], [8.377, 1.807, 21.801], [3.126, 0.691, 22.093], [10.141, 1.699, 18.011], [1.376, 7.056, 21.8], [4.86, 4.357, 19.377], [10.126, 5.942, 22.093], [4.878, 3.275, 23.191], [0.958, 7.313, 14.023], [6.682, 1.657, 18.102], [5.024, 0.797, 18.3], [1.783, 9.931, 14.068], [2.932, 8.953, 11.715], [10.14, 2.178, 10.607], [7.544, 6.952, 14.955], [2.919, 4.55, 13.157], [1.174, 2.11, 14.969], [6.679, 5.474, 14.963], [3.18, 6.876, 18.192], [7.668, 1.726, 11.927], [6.228, 10.363, 15.812], [6.647, 7.017, 18.261], [6.095, 2.329, 16.336], [8.347, 9.811, 19.661], [0.974, 5.468, 17.901], [5.141, 4.5, 15.995], [3.249, 3.956, 14.885], [1.285, 0.471, 17.958]]}, "structure_after_r2SCAN": {"cell_angstrom": [10.5, 10.5, 29.0], "elements": "O O Si O O O O O O Si Si Si Si O O Si O Si O O O Si Si O O Si O O Si O O O O Si O Si Si O O Si O O O O O O O O Si O O O Si O O O O Si Si Si Si O Si Si O O O O O Si O O Hf O O Hf O Hf Hf O O O Hf Hf O O Hf O Hf O Hf O O O Hf O Hf O O O O O Hf O O O O O O O O O O O O O O O O Hf O O Hf Hf O O O Hf O O Hf Hf O O O Hf O O Hf Hf O Hf Hf Hf O Ga O O Eu O Ga Ga O O Ga O O Ga O Ga O Eu O O", "tags": "11001001010010001110111011101010100111100110100101100101011000010011101021212121212121112222221211111221222211121111211111121122221122221221212211111111111111111111", "positions_angstrom": [[2.819, 0.566, 11.936], [4.675, 8.452, 10.042], [0.344, 5.976, 6.308], [9.718, 9.804, 5.496], [2.99, 2.876, 12.342], [4.152, 6.838, 7.995], [7.251, 0.693, 5.38], [9.009, 4.203, 11.539], [0.529, 8.757, 7.615], [5.979, 9.204, 10.939], [0.458, 9.596, 8.987], [3.5, 6.407, 6.568], [5.787, 5.102, 12.073], [6.832, 5.11, 6.858], [0.654, 3.058, 8.039], [5.507, 4.121, 6.726], [6.563, 10.342, 9.872], [9.047, 8.487, 11.031], [7.444, 5.375, 9.14], [6.113, 8.684, 8.0], [2.403, 2.177, 9.838], [6.162, 4.322, 9.377], [8.725, 5.746, 11.884], [4.323, 5.068, 6.111], [9.944, 9.11, 12.236], [10.154, 1.931, 14.792], [6.094, 3.549, 12.473], [5.189, 3.599, 8.234], [0.848, 2.062, 9.325], [5.562, 2.706, 5.854], [7.144, 5.965, 12.173], [8.28, 10.356, 7.584], [5.062, 9.385, 12.22], [6.818, 10.139, 8.267], [4.544, 0.043, 5.464], [3.338, 1.854, 11.121], [5.298, 1.185, 15.43], [4.573, 5.648, 12.986], [9.506, 9.235, 9.678], [5.759, 1.071, 6.018], [3.595, 9.379, 7.615], [1.493, 5.228, 12.454], [6.922, 3.053, 9.994], [9.48, 6.137, 7.237], [4.945, 1.761, 10.935], [8.721, 3.647, 7.588], [3.735, 7.748, 5.606], [1.631, 9.135, 10.017], [0.486, 8.895, 5.981], [9.781, 2.423, 13.299], [9.318, 6.856, 10.872], [1.92, 6.02, 6.785], [4.563, 8.34, 8.419], [8.368, 8.642, 14.237], [1.916, 9.595, 5.536], [5.257, 5.054, 10.517], [0.292, 7.362, 5.411], [0.635, 6.038, 13.548], [6.406, 2.369, 11.362], [8.717, 0.44, 6.112], [3.476, 9.358, 5.986], [0.119, 4.393, 5.829], [10.071, 3.192, 6.823], [9.24, 2.608, 11.773], [9.642, 1.796, 6.111], [0.574, 0.648, 8.611], [9.587, 2.581, 16.175], [3.25, 5.864, 16.374], [4.875, 1.391, 13.894], [8.234, 5.179, 7.725], [7.424, 8.511, 11.256], [5.866, 0.78, 7.614], [6.756, 5.969, 21.854], [8.401, 0.545, 17.622], [5.007, 7.083, 21.563], [8.505, 4.668, 19.304], [6.755, 4.596, 23.326], [5.211, 9.735, 19.291], [1.509, 3.306, 22.954], [0.659, 5.298, 14.979], [3.258, 4.597, 23.324], [3.143, 3.064, 19.648], [8.508, 8.556, 22.95], [1.926, 4.36, 16.075], [1.51, 9.811, 21.367], [3.188, 0.185, 19.645], [8.036, 9.724, 15.909], [10.208, 0.546, 19.7], [3.256, 5.969, 21.851], [3.257, 9.846, 23.326], [10.257, 0.723, 21.85], [10.257, 4.599, 23.326], [3.257, 2.156, 23.38], [6.757, 7.406, 23.378], [1.452, 4.327, 19.289], [1.509, 4.56, 21.37], [10.582, 9.076, 14.108], [10.016, 3.257, 19.098], [6.93, 3.348, 18.802], [5.475, 5.801, 17.714], [3.708, 1.167, 16.005], [8.505, 4.561, 21.371], [8.508, 3.305, 22.953], [8.572, 6.099, 17.897], [10.257, 2.157, 23.378], [3.256, 7.405, 23.376], [5.007, 1.834, 21.563], [10.257, 7.408, 23.378], [4.285, 3.465, 17.539], [9.686, 0.339, 14.965], [4.421, 8.281, 18.341], [8.506, 9.81, 21.366], [1.565, 2.97, 17.605], [10.16, 8.209, 16.063], [7.323, 7.965, 16.515], [6.968, 8.612, 19.11], [8.507, 7.085, 21.562], [3.236, 5.691, 19.499], [6.763, 5.725, 19.809], [3.249, 1.71, 18.062], [1.74, 7.949, 18.304], [6.92, 0.546, 19.776], [2.84, 1.358, 13.97], [6.757, 0.72, 21.853], [9.501, 6.122, 13.297], [9.907, 8.687, 18.949], [10.256, 9.849, 23.319], [1.508, 8.556, 22.95], [5.007, 9.807, 21.369], [1.509, 1.837, 21.563], [10.376, 7.143, 17.725], [1.301, 9.67, 19.245], [5.008, 4.558, 21.368], [6.758, 2.156, 23.379], [6.758, 9.847, 23.325], [5.008, 8.553, 22.952], [10.305, 5.724, 19.804], [8.507, 1.836, 21.562], [3.257, 0.72, 21.854], [10.287, 1.73, 17.864], [1.507, 7.086, 21.561], [4.976, 4.42, 19.16], [10.256, 5.971, 21.854], [5.008, 3.304, 22.952], [1.284, 7.526, 13.581], [6.784, 1.716, 17.923], [5.128, 0.846, 18.109], [1.788, 10.127, 14.006], [2.839, 8.892, 11.82], [10.325, 2.207, 10.612], [7.798, 7.042, 14.858], [3.085, 4.564, 13.006], [1.255, 2.263, 14.909], [7.049, 5.5, 14.963], [3.326, 6.891, 17.916], [7.841, 1.717, 11.817], [6.253, 10.384, 15.646], [6.842, 7.024, 18.104], [6.223, 2.361, 16.135], [8.44, 9.835, 19.418], [1.056, 5.447, 17.654], [5.273, 4.587, 15.737], [3.325, 3.823, 14.708], [1.409, 0.493, 17.755]]}, "run_times": ["melt and quench of 2 cells with the learned potential PET-MAD, 64 runs (164 atoms): 3,142 to 5,667 s each on 4 vCPUs (AMD EPYC).", "r²SCAN relaxation in VASP, 128 runs (164 atoms): 1,102 to 7,473 s each on 16 vCPUs (AMD EPYC, Intel Xeon).", "HSE06 single point in VASP, 4 runs (164 atoms): 1,458 to 1,995 s each on 16 vCPUs (AMD EPYC, Intel Xeon)."]}